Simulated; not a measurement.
{"formula": "Cd4Te3Se", "space_group": "R3m", "property": "point defect", "of": {"defect": "Te on Se's site"}, "method": {"name": "DD-RSH-CAM supercell at one k-point, with the atoms held where r²SCAN+rVV10 left them after a search in PBEsol, and corrected for its size", "program": "VASP 6.6.1, with our DFT code for the band gap and the permittivities, and pydefect 0.10.1 for the correction", "known_error": "This sort of defect wasn't checked systematically, but donors' levels deeper than 0.1 eV were 0.4 eV from measured ones on average, and anion vacancies' 0.2 eV."}, "notes": ["Charges from +2 to −2 were calculated, in a supercell of 56 atoms whose images lie 12.0 Å apart. There, at one mean-value k-point, away from Γ, VASP relaxed 15 defect structures with PBEsol, and then, with r²SCAN+rVV10, the best at each charge that the defect held. A relaxation stops, often at its first step in the second functional, once it is predicted to gain under 4 meV more in the first or 8 meV in the second, and that gain is counted. One that runs out of steps may have up to 50 meV left. The size correction (after Kumagai and Oba) uses a static permittivity of 10.5 to 10.6 by axis.", "An electron that might trap itself beside it wasn't sought. Only the nearest neighbours are listed, so longer bonds may be left out.", "The remaining notes are on the crystal's structure and ground state.", "Without spin–orbit coupling, a narrow gap in r²SCAN+rVV10 of a compound of Sb, Te, Hg or Tl can be too wide as well as too narrow.", "With spin–orbit coupling a gap in r²SCAN+rVV10 is usually too narrow, so it needn't be nearer the real one than the gap without."], "values": {"host_band_gap_eV": 1.58, "stable_charges": [0], "transition_levels": []}, "structure": {"cell": {"a": 4.536, "c": 44.43}, "sites": [["Cd", "3a", 0, 0, 0], ["Cd", "3a", 0, 0, 0.2473], ["Cd", "3a", 0, 0, 0.4948], ["Cd", "3a", 0, 0, 0.7424], ["Te", "3a", 0, 0, 0.184], ["Te", "3a", 0, 0, 0.4315], ["Te", "3a", 0, 0, 0.9364], ["Se", "3a", 0, 0, 0.6829]], "relaxed_in": "r²SCAN+rVV10", "starting_structure": "a calculated one from the Alexandria database"}, "ground_state": {"method": "r²SCAN+rVV10", "program": "our DFT code", "energy_above_hull_meV_per_atom": 14, "magnetic_order": "none"}, "notes_on_the_results": {"notes": ["VASP then ran DD-RSH-CAM on one of the defect's structures and on the perfect cell, with the atoms held. Those are the states that were stable in r²SCAN or might become so, and the hybrid hasn't tested any other charge. The valence-band top is the perfect cell's highest level, moved by r²SCAN's step from its k-point to the true top, and the gap of 1.6 eV is DD-RSH-CAM's by our DFT code. These values leave out spin–orbit coupling, which narrows the ground state's gap by 0.26 eV. DD-RSH-CAM's share of exact exchange falls from 100% at short range to 14% at long range, which is the inverse of the crystal's electronic permittivity, and is half way between at 0.4 Å.", "The defect is neutral at every Fermi level, with no level found in the gap. No positive state was found to be stable in the gap. No negative state was found to be stable in the gap.", "Counting from the valence-band top, the study from r²SCAN+rVV10's energies, in HSE06's gap of 1.2 eV, has no level in the gap.", "At a charge of 0, it has 4 Cd at 2.78 to 2.85 Å, where Se had 4 Cd at 2.64 to 2.72 Å.", "The remaining notes are on the crystal's structure and ground state.", "Another structure of this formula, one from the Materials Project in space group Pmm2, lies 6 meV per atom below the crystal."]}, "run_times": {"this_property": ["Our DFT code, r²SCAN DFPT permittivity and Born charges with their ground state (8 atoms, 128 k-points, 432-point k-mesh for the density and further k-points of its own for the field's response): 1.9 min on 16 vCPUs (AMD EPYC).", "Our DFT code, RPA@r²SCAN dielectric matrix at one q-point with its ground state (8 atoms, 4 k-points, 1,101 empty bands, 150 eV screening cutoff): 22 s on 16 vCPUs (AMD EPYC).", "Our DFT code, DD-RSH-CAM single point (8 atoms, 100 k-points): 1.8 min on 16 vCPUs (AMD EPYC).", "Our DFT code, r²SCAN single point, 2 runs (8 atoms): 11 s (49 k-points) and 16 s (128 k-points) on 4 vCPUs (AMD EPYC).", "Our DFT code, r²SCAN single point with band energies, 3 runs (8 atoms, 100 k-points): from 12 s (bands at 3 k-points) to 24 s (bands at 59 k-points) on 4 vCPUs, summing to 59 s.", "Our DFT code, HSE06 single point (8 atoms, 100 k-points): 95 s on 16 vCPUs (AMD EPYC).", "Our DFT code, r²SCAN DFPT Γ-point phonons, permittivity and Born charges with their ground state (8 atoms, 100 k-points, 675-point k-mesh for the density and further k-points of its own for the field's response): 1.9 min on 16 vCPUs (AMD EPYC).", "pydefect, finite-size charge corrections, 15 runs: 2 to 3 s each on 4 vCPUs, summing to 36 s.", "Its runs, timed or not, include those on the perfect crystal, and the semilocal search for the defect's structures."]}}